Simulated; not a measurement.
{"formula": "W2C", "space_group": "Pnnm", "property": "optical response and colour of a metal", "method": {"name": "r²SCAN", "program": "dft", "known_error": "In our tests on 21 metals, its reflectance near 633 nm missed the measured one by 4 percentage points in the median, but by 19 to 28 in copper, TiN and AuAl₂, and in an earlier test by 38 in VN."}, "notes": ["The spectrum is that of independent particles, without local fields or spin–orbit coupling. The free electrons' damping isn't calculated, but taken as 0.1 eV. The transitions between bands are smeared by 0.1 eV, and their lifetimes, which would smooth peaks and dips, are left out.", "A reflectance is a flat surface's at normal incidence, and the colour is that of its mirror reflection in daylight. They and ε are means over polarisations. The film is free-standing and has that mean ε, and the sunlight is AM1.5G. The sphere is far smaller than the wavelength, and a value for a range is a mean over photon energy.", "The lowest plasmon is taken as the first energy at which ε₁ rises through zero with an ε₂ under 2, or under 5 if that zero is sharp."], "caution": "The crystal's structure or ground state is in some doubt; see the notes after the results.", "values": {"unscreened_plasma_energy_of_free_electrons_eV": 6.34, "least_unscreened_plasma_energy_over_polarisations_eV": 5.4, "polarisation_of_plasmon_and_onset": "along a", "lowest_plasmon_eV": null, "interband_onset_eV": null, "reflectance_percent": {"450 nm": 51, "550 nm": 54, "633 nm": 60, "650 nm": 60}, "permittivity_at_633_nm": {"ε1": -4.8, "ε2": 21}, "interband_ε2": {"0.5 eV": 60, "0.75 eV": 50, "1 eV": 38, "1.25 eV": 36, "1.5 eV": 30, "2 eV": 20, "3 eV": 16, "5 eV": 13}, "plasmonic_quality_−ε1/ε2_at_633_nm": 0.23, "colour_CIELAB": {"L*": 79, "a*": 4, "b*": 5, "C*": 6}, "sunlight_absorbed_by_an_opaque_piece_percent": 36, "daylight_through_a_10_nm_film_percent": 24, "width_of_hyperbolic_range_eV": 0.0, "absorption_of_a_small_sphere_in_water_um2_per_um3": {"400 to 700 nm": 14, "700 to 1350 nm": 4.0}, "mean_interband_ε2_from_800_to_2500_nm": 42}, "structure": {"cell": {"a": 4.682, "b": 5.272, "c": 3.021}, "sites": [["W", "4g", 0.2405, 0.3414, 0], ["C", "2a", 0, 0, 0]], "relaxed_in": "r²SCAN", "starting_structure": "a calculated one from the Open Quantum Materials Database"}, "ground_state": {"method": "r²SCAN", "program": "dft", "energy_above_hull_meV_per_atom": 116, "magnetic_order": "none"}, "notes_on_the_results": {"notes": ["The free electrons' plasma energy is 6.34 eV (7.6 along a, 5.4 along b and 5.7 along c). The plasmon is given for light polarised along a, where the crystal conducts best. That polarisation's ε₁ first rises through zero at 2.41 eV, but with an ε₂ of 14 that is too damped to count as a plasmon. That polarisation has no plasmon up to 24 eV.", "For light polarised along a, the ε₂ of the transitions between bands is already over 1 at 0.3 eV, the lowest energy that is looked at, so no onset is given.", "At 633 nm, by axis, ε is −9.1 + 19i along a, −6.8 + 20i along b and 1.4 + 23i along c. Depending on the polarisation, it reflects 64% along a, 61% along b and 55% along c, a contrast of 9 points.", "The absorption of a small sphere of it in water has no strong, clear peak between 0.5 and 5 eV, but rises to 38 μm² per μm³ by 5 eV. The sphere's plasmon needs ε₁ near −3.5 and a small ε₂.", "From 4.47 eV to 5.83 eV, ε₁ is negative for one polarisation and positive for another, and that is the widest of several such stretches. But to count as hyperbolic it has to be larger in size than ε₂ in both, and no such range is 0.05 eV wide. Within that stretch it comes nearest at 5.12 eV, where ε is −1.7 + 12i along a, 4.5 + 13i along b and −3.4 + 11i along c.", "The remaining notes are on the crystal's structure and ground state.", "Another structure of this formula, one from the Materials Project in space group Pbcn, lies 6 meV per atom below the crystal."]}, "run_times": {"this_property": ["r²SCAN single point with independent-particle optics (6 atoms, 770 k-points, 45 empty bands): 17 min on 4 vCPUs (AMD EPYC)."]}}